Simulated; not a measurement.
{"material": "amorphous Si₆₄Al₃₁Sc₅ oxide", "family": "silicate, aluminate and oxynitride glasses", "design": {"Al": 31, "Mg": 0, "Sr": 0, "La": 0, "Y": 0, "Sc": 5, "Ta": 0, "Ti": 0, "nitrogen": 0}, "nominal_atomic_percent": {"Si": 22.7, "Al": 10.99, "Sc": 1.77, "O": 64.54}, "method": "A learned potential (a NEP fitted to r²SCAN) cooled 16 melts of about 400 atoms from 3850 K at 7 K/ps in LAMMPS. Anions were kept from pairing in the melts, and any percentage of N in the name is of the anions. The densities and neighbours are the potential's, at 300 K, over the 16 that stayed amorphous. The mean coordination counts the anions around a cation, which lie within 2.4 Å of Al, 2.75 Å of Sc and 2.1 Å of Si. The neighbours are counted in the same way. The rest are means over small cells, which the potential quenched faster. r²SCAN in the DFT code relaxed the atoms without spin, in a cell whose volume the potential had set, and HSE06 was run on the result. A gap lies between a cell's highest filled and lowest empty levels at Γ, so tail and defect states count. The formation energy is from the elements' crystals and O₂ and N₂ molecules, with no correction. The quench is many orders of magnitude faster than any real melt's, and the glass has no hydrogen or pores, so a deposited film may be denser or lighter. This composition may crystallise or unmix when it is really melted.", "check_against_measurements": {"summary": "This method's density was compared with 56 measurements on bulk silicate, aluminate and oxynitride glasses, of which 23 were new after the potential's last refit. It was 4% low on average and 11% low at worst, in the only glass with Ta, and a change between two glasses was off by 3.7% (root mean square). Only one glass had Ti, and every one with nitrogen also had Mg, Sr, Sc, Y or La. The number density is the same quantity over the known mean mass, so it has the same errors. No deposited film was compared, and nor was any gap, formation energy or coordination number.", "properties": {"density": {"bar": "met", "least_change_taken_as_resolved": "8%"}, "number density": {"bar": "met", "least_change_taken_as_resolved": "8%"}}}, "density_g_per_cm3": {"mean": 2.414, "standard_error": 0.01}, "atoms_per_nm3": {"mean": 71.047, "standard_error": 0.303}, "mean_coordination": {"mean": 4.135, "standard_error": 0.005}, "formation_energy_ev_per_atom": {"mean": -2.99, "standard_error": 0.009}, "r2scan_gap_ev": {"mean": 4.084, "standard_error": 0.165}, "hse06_gap_ev": {"mean": 5.491, "standard_error": 0.174}, "each_glass_density_g_per_cm3": [2.478, 2.355, 2.361, 2.47, 2.433, 2.422, 2.411, 2.39, 2.378, 2.395, 2.353, 2.439, 2.451, 2.412, 2.412, 2.468], "neighbours": {"Al": {"O": {"number": 4.175, "distance_angstrom": 1.797}}, "Sc": {"O": {"number": 5.57, "distance_angstrom": 2.186}}, "Si": {"O": {"number": 4.003, "distance_angstrom": 1.628}}}, "small_cells": {"asked": 6, "relaxed": 6, "with_hse06": 6, "whose_relaxation_ended_early": 0, "with_crystalline_order": 0}, "run_times": ["a learned potential's quench at 7 K/ps in LAMMPS, 4 melts to a run, 4 runs (398 to 403 atoms): 2,822 to 2,978 s each on 4 vCPUs (AMD EPYC).", "a learned potential's quench of 6 small cells in LAMMPS (79 atoms): 328 s on 4 vCPUs (AMD EPYC).", "r²SCAN relaxation, 6 runs (79 atoms): 25 to 68 s each on 16 vCPUs (Intel Xeon).", "r²SCAN single point, 6 runs (79 atoms): 7 to 12 s each on 16 vCPUs (Intel Xeon).", "HSE06 single point, 6 runs (79 atoms): 14 to 28 s each on 16 vCPUs (Intel Xeon)."]}